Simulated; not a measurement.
{"formula": "MgAu5Zn6", "space_group": "Immm", "property": "Mössbauer parameters", "of": {"nucleus": "197Au"}, "method": {"name": "r²SCAN", "program": "dft", "known_error": "Those of linear gold(I) were 11 to 38% too small, and those of square-planar gold(III) up to 1.9 mm/s off, most of all where the measured one is near zero."}, "notes": ["Spin–orbit coupling is left out, which can move the gradients at and beside Au. In our tests it moved some heavy elements' by next to nothing, and Bi's in Bi₂Se₃ by over half.", "Where the asymmetry is near 1, the signs and Vzz's axis say little.", "The line was fitted to shifts from −1.47 to +2.45 mm/s, so one outside that range may be further off."], "caution": "Some of these results are doubtful; see the notes after them.", "values": {"sites": {"Au1": {"isomer_shift_mm_per_s": null, "quadrupole_splitting_mm_per_s": -0.48, "Vzz_1e21_V_per_m2": -4.19, "asymmetry": 0.68, "Vzz_axis": "along b"}, "Au2": {"isomer_shift_mm_per_s": null, "quadrupole_splitting_mm_per_s": 0.76, "Vzz_1e21_V_per_m2": 7.07, "asymmetry": 0.22, "Vzz_axis": "along b"}, "Au3": {"isomer_shift_mm_per_s": null, "quadrupole_splitting_mm_per_s": -0.38, "Vzz_1e21_V_per_m2": -3.14, "asymmetry": 0.92, "Vzz_axis": "along c"}}}, "structure": {"cell": {"a": 4.269, "b": 6.978, "c": 12.716}, "sites": [["Mg", "2a", 0, 0, 0], ["Au", "2d", 0.5, 0, 0.5], ["Au", "4i", 0, 0, 0.3207], ["Au", "4j", 0.5, 0, 0.1487], ["Zn", "4h", 0, 0.2264, 0.5], ["Zn", "8l", 0, 0.265, 0.1708]], "relaxed_in": "r²SCAN", "starting_structure": "a calculated one from the Alexandria database"}, "ground_state": {"method": "r²SCAN", "program": "dft", "energy_above_hull_meV_per_atom": 44, "magnetic_order": "none"}, "notes_on_the_results": {"notes": ["The parameters are for atoms at rest. Velocities are for the γ ray of 77.3 keV. The splitting has the sign of eQVzz, for the ground level's tabulated quadrupole moment Q of +547 mb (Stone, IAEA, INDC(NDS)-0833, 2021). A site's number counts its element's sites in the structure's order.", "At Au1 the isomer shift comes out as +2.48 mm/s.", "At Au1, a coarser mesh of k-points changes the quadrupole splitting by 0.06 mm/s.", "At Au2 the isomer shift comes out as +2.15 mm/s.", "At Au2, a coarser mesh of k-points changes the quadrupole splitting by 0.05 mm/s.", "At Au3 the isomer shift comes out as +3.03 mm/s.", "At Au3, a coarser mesh of k-points changes the quadrupole splitting by 0.05 mm/s.", "By Löwdin's projections in the DFT code, Au1's d orbitals hold 9.77 electrons, and dxy + dx²−y² − (dxz + dyz)/2 − dz² is +0.01, with z along the axis of Vzz; Au2's d orbitals hold 9.79 electrons, and dxy + dx²−y² − (dxz + dyz)/2 − dz² is 0.00, with z along the axis of Vzz; Au3's d orbitals hold 9.78 electrons, and dxy + dx²−y² − (dxz + dyz)/2 − dz² is 0.00, with z along the axis of Vzz. These counts move charge from anions to cations, so they compare only between sites with like neighbours, and to about 0.03 electron. A positive imbalance makes Vzz more positive, but uneven p orbitals, which aren't counted, often outweigh it.", "The isomer shift is against a source in Pt, from the density at the nucleus by a straight line that is fitted to the measured shifts of 12 sites. It misses those by nearly a fifth of their range, so the shift isn't given as a value."]}, "run_times": {"this_property": ["r²SCAN single point with electric field gradients (12 atoms, 1,080 k-points): 1.9 min on 4 vCPUs (Intel Xeon).", "r²SCAN single point with electric field gradients on a coarser k-mesh as a check (12 atoms, 480 k-points): 59 s on 4 vCPUs (Intel Xeon).", "r²SCAN single point (12 atoms, 480 k-points): 15 s on 16 vCPUs (AMD EPYC).", "Together these used 15 vCPU-minutes."]}}